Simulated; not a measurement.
{"formula": "Sb2Se", "space_group": "P2/m", "property": "plasma frequency and Fermi velocity", "method": {"name": "r²SCAN+rVV10", "program": "The DFT code and BoltzTraP2 26.3.1", "known_error": "In our tests on 28 metals, its plasma frequencies missed the measured ones by 13% in the median and were mostly too high, most of all in the magnets Fe and FeSn, at 1.7 and 2.6 times the measured."}, "notes": ["BoltzTraP2 interpolated the bands from 2553 irreducible k-points. The sums over the Fermi surface are at 300 K, without spin–orbit coupling. The plasma frequency is Drude's, unscreened. All electrons are taken to have one mean free path λ, which isn't calculated. Correlations that make electrons heavier are left out."], "caution": "The crystal's structure or ground state is in some doubt; see the notes after the results.", "values": {"plasma_frequency_eV": 6.91, "rms_fermi_velocity_1e5_m_per_s": 12.1, "resistivity_times_mean_free_path_1e-16_ohm_m2": 12.9, "lowest_plasma_frequency_eV": 6.28, "highest_plasma_frequency_eV": 7.21, "resistivity_times_mean_free_path_along_best_axis_1e-16_ohm_m2": 11.8, "resistivity_times_mean_free_path_along_worst_axis_1e-16_ohm_m2": 15.5}, "structure": {"cell": {"a": 5.235, "b": 4.25, "c": 7.362, "beta": 91.82}, "sites": [["Sb", "1a", 0, 0, 0], ["Sb", "1f", 0, 0.5, 0.5], ["Sb", "2m", 0.3499, 0, 0.6705], ["Se", "2n", 0.2939, 0.5, 0.1771]], "relaxed_in": "r²SCAN+rVV10", "starting_structure": "a calculated one from the Alexandria database"}, "ground_state": {"method": "r²SCAN+rVV10", "program": "dft", "energy_above_hull_meV_per_atom": 104, "magnetic_order": "none"}, "notes_on_the_results": {"notes": ["The plasma frequency is 7.21 eV along b, 7.20 at 26° from [101] and 6.28 at 7° from [10−1], with a root mean square of 6.91. On their own k-mesh, these sums have 0.34 states per eV and atom at the Fermi level.", "The resistivity times λ is 11.8 × 10⁻¹⁶ Ω m² at 25° from [101], 11.9 along b and 15.5 at 6° from [10−1], with a harmonic mean of 12.9.", "The remaining notes are on the crystal's structure and ground state.", "Another structure of this formula, one built by analogy with a form of Sb₂Te, in space group P-3m1, whose strongest bonds, judged by their lengths, form layers, lies 82 meV per atom below the crystal."]}, "run_times": {"this_property": ["r²SCAN+rVV10 single point with band energies, 7 runs (6 atoms, 280 k-points): from 9 s (bands at 140 k-points) to 51 s (bands at 2,553 k-points) on 16 vCPUs, summing to 2.4 min.", "BoltzTraP2, band interpolation and Boltzmann transport, 4 runs (6 atoms, 4 bands): from 8 s (140 irreducible k-points) to 32 s (2,553 irreducible k-points) on 4 vCPUs (AMD EPYC), summing to 57 s.", "Together these used 42 vCPU-minutes."]}}